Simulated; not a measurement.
{"formula": "Mo2S3", "space_group": "P2_1/m", "property": "relaxed structure and ground state", "method": {"name": "SCAN", "program": "VASP 6.6.1", "in_general": "The crystal is relaxed with density functional theory in VASP, a plane-wave PAW code, using SCAN, a meta-GGA functional, with spin. DFT starts from a learned potential's guess (PET-MAD or PET-OMat) where that lies near the starting structure, and from the starting structure too where the guess goes far. A few collinear magnetic orders are tried wherever a moment survives, and the relaxation keeps the starting symmetry unless such an order lowers it. All this is at 0 K, for perfectly ordered crystals, without zero-point energy, spin–orbit coupling, a Hubbard U or long-range dispersion forces. VASP gives the energies, forces and stresses, and our own optimiser moves the atoms and the cell, with the stress corrected for the finite cutoff.", "caveats": ["The ground state's runs didn't search the filling of the open d or f shell, so a state of lower energy, perhaps with a gap, may have been missed."]}, "structure": {"cell": {"a": 6.12, "b": 3.201, "c": 8.69, "beta": 102.64}, "sites": [["Mo", "2e", 0.1062, 0.25, 0.1221], ["Mo", "2e", 0.316, 0.25, 0.5111], ["S", "2e", 0.504, 0.25, 0.304], ["S", "2e", 0.7246, 0.25, 0.0138], ["S", "2e", 0.9706, 0.25, 0.6584]], "relaxed_in": "SCAN", "starting_structure": "a measured one from the Crystallography Open Database", "before_relaxation": {"space_group": "P2_1/m", "cell": {"a": 6.092, "b": 3.208, "c": 8.634, "beta": 102.43}, "sites": [["Mo", "2e", 0.108, 0.25, 0.132], ["Mo", "2e", 0.31, 0.25, 0.509], ["S", "2e", 0.505, 0.25, 0.303], ["S", "2e", 0.729, 0.25, 0.016], ["S", "2e", 0.963, 0.25, 0.661]]}}, "values": {"volume_Å3_per_atom": 16.61, "density_g_per_cm3": 5.76, "formation_energy_eV_per_atom": -0.785, "band_gap_eV": 0.0, "magnetic_order": "ferromagnetic", "net_spin_moment_μB_per_formula_unit": 0.14, "largest_atomic_spin_moment_μB": 0.09}, "measured": ["Measured at an unlisted temperature: a = 6.092 Å, b = 3.208 Å, c = 8.634 Å and β = 102.43° (Journal of Solid State Chemistry 2, 188, 1970; COD 1527605). The relaxed volume is 0.8% larger. In the measured cell, the relaxed fractional coordinates put every atom within 0.09 Å of its measured place. One Mo atom's 2 nearest Mo in the measured crystal lie at a mean of 2.87 Å, and in the relaxed one the same atoms lie at a mean of 2.75 Å. Either the calculation or the measurement may be at fault, since published coordinates are often much less sure than the cell."], "notes_on_the_results": {"notes": ["Relaxed Mo₂S₃: space group P2_1/m, 10 atoms in the primitive cell, 16.61 Å³ per atom, 5.76 g/cm³", "Neighbours: Mo1 has 6 S at 2.32 to 2.61 Å and 4 Mo (2 at 2.75 and 2 at 3.20 Å) [MoS₆ octahedron, uneven bonds, angles 76 to 108°]. Mo2 has 6 S at 2.34 to 2.70 Å and 4 Mo (2 at 2.80 and 2 at 3.20 Å) [MoS₆ octahedron, uneven bonds, angles 76 to 107°]. S1 has 4 Mo (1 at 2.34, 2 at 2.36 and 1 at 2.60 Å). S2 has 3 Mo (1 at 2.32 and 2 at 2.36 Å). S3 has 5 Mo (2 at 2.58, 2 at 2.61 and 1 at 2.70 Å).", "Formation energy: −0.785 eV per atom, from bcc Mo (space group Im-3m) and orthorhombic S₈ (space group Fddd).", "Magnetism: undecided, since no order with opposed spins was tried. The results here are for parallel spins, which make it ferromagnetic, with a net moment of 0.14 μB per formula unit (μ₀M = 0.020 T). The moments within atomic spheres, whose radii are about 0.4 of each atom's shortest bond and so grow with it, are Mo1 0.09 μB. DFT often gives a metal weak moments that the real one lacks, so these may not be real.", "This is the lowest state found from two collinear starts. On the structure relaxed from parallel spins, rougher runs with fewer k-points give the states these energies in meV per magnetic atom: parallel, 0; no moments, +4.7. With each relaxed and with the full k-points, the best other state lies 1.1 meV per magnetic atom higher. The atoms that count as magnetic here are half of the Mo.", "Band gap (SCAN): none, so it is a metal. The density of states at the Fermi level, averaged over about 0.1 eV, is 0.33 per eV per atom. Its spin polarisation is 34%, in favour of the majority spin."]}, "run_times": {"this_calculation": ["VASP, SCAN single point, 3 runs (10 atoms, light settings): from 2.0 min (30 k-points, spin-polarised) to 4.7 min (140 k-points, spin-polarised) on 4 vCPUs (AMD EPYC), summing to 9.4 min.", "VASP, SCAN single point, 2 runs (10 atoms, 294 k-points): 2.1 min and 5.0 min (spin-polarised) on 16 vCPUs (AMD EPYC).", "The learned potential PET-OMat, finite-difference Hessian to precondition DFT's relaxation, 3 runs (10 atoms): 7 to 14 s each on 4 vCPUs, summing to 29 s.", "VASP, SCAN relaxation, 2 runs (10 atoms): 12 min (120 k-points, spin-polarised, 5 steps) and 24 min (294 k-points, 12 steps) on 16 vCPUs (AMD EPYC).", "VASP, SCAN relaxation (10 atoms, 294 k-points, spin-polarised, 4 steps): 9.9 min on 32 vCPUs (Intel Xeon).", "VASP, SCAN single point with band energies (10 atoms, 294 k-points, bands at 216 k-points, spin-polarised): 19 min on 16 vCPUs (AMD EPYC).", "Together these used 22 vCPU-hours."]}}